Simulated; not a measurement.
{"formula": "Rb2NaAmI6", "space_group": "R-3m", "property": "band gap", "method": {"name": "HSE06, without phonons or spin–orbit coupling", "program": "our DFT code", "known_error": "We have no test on such magnets, and in our tests on four magnetic dioxides of actinides HSE06 missed the measured gap by 0.3 eV on average."}, "notes": ["The least direct gap is taken within one spin.", "With americium this gap may depend on the code: in our one test, of its diiodide, VASP's was 0.4 eV narrower than our DFT code's.", "Spin–orbit coupling, which is left out, splits a partly filled f shell, and may change this gap markedly.", "Coordinates of k are in the reciprocal axes of the conventional cell.", "The remaining notes are on the crystal's structure and ground state.", "Nearly all the compounds of Am from which the hull is built are copies of like elements' compounds, so a missing competing phase is likelier than usual.", "A partly filled 5f shell has several states in r²SCAN, and a calculation can end in one that is up to 0.1 eV per atom above the lowest, with another gap and another ranking of the magnetic orders. An order of the 5f electrons can distort a crystal far more here than it really does: in our tests it strained a cubic one by 3.5%. In our tests against measurement, r²SCAN bound trivalent americium too weakly, by about 0.8 eV for each Am atom, and tetravalent by 0.4. So it can make americium divalent where it really isn't.", "The ground state's moments on americium are the spins alone, without the orbital moments that spin–orbit coupling brings. In trivalent americium, the usual kind, the orbital moment cancels the spin, so americium may really have no moment.", "r²SCAN puts the filled 5f levels of americium too high and the empty ones too low, so the real gap may be much wider than r²SCAN's, as it was by 1.5 to 2 eV in our tests of three dioxides.", "r²SCAN+rVV10 can choose the wrong magnetic order, or give one to a crystal that really has none."], "caution": "The crystal's structure or ground state is in some doubt; see the notes after the results.", "structure": {"cell": {"a": 8.685, "c": 20.744}, "sites": [["Rb", "6c", 0, 0, 0.2441], ["Na", "3a", 0, 0, 0], ["Am", "3b", 0, 0, 0.5], ["I", "18h", 0.1654, 0.8346, 0.0843]], "relaxed_in": "r²SCAN+rVV10", "starting_structure": "a guess, made by putting other elements into another crystal's structure, with its cell estimated from like compounds, by learned potentials and a fit to DFT's volumes"}, "values": {"band_gap_eV": 1.73, "gap_type": "indirect", "valence_top_at": "Γ", "conduction_bottom_at": "zone-boundary point k = (0, 0, 1.5)", "least_direct_gap_eV": 1.81, "least_direct_gap_at": "zone-boundary point k = (0, 0, 1.5)", "band_gap_with_spin_orbit_eV": null}, "ground_state": {"method": "r²SCAN+rVV10", "program": "our DFT code", "energy_above_hull_meV_per_atom": 75, "band_gap_eV": 0.21, "band_gap_with_spin_orbit_eV": 0.18, "magnetic_order": "ferromagnetic", "kind_of_order_is_decided_in_this_method": false}, "notes_on_the_results": {"notes": ["Both edges belong to the majority spin.", "HSE06 with spin–orbit coupling isn't set up here for magnets. The change that the coupling makes in r²SCAN+rVV10 would leave a gap of 1.69 eV, but what it does to this partly filled shell there needn't hold in HSE06.", "The remaining notes are on the crystal's structure and ground state.", "The crystal's relaxation began in space group Fm-3m with 10 atoms in the primitive cell, and didn't keep that symmetry.", "The magnetic order is undecided, since the lowest states are too close to rank with confidence."]}, "run_times": {"this_property": ["Our DFT code, HSE06 single point with band energies, 2 runs (10 atoms, 16 k-points, bands at 2 k-points, spin-polarised): 95 s to 2.2 min each on 16 vCPUs (Intel Xeon).", "Our DFT code, PBEsol+U single point, 2 runs (10 atoms, 9 k-points, spin-polarised): 12 s each on 4 vCPUs (Intel Xeon).", "Our DFT code, PBEsol+U search for the lowest filling of the orbitals (10 atoms, 9 k-points, spin-polarised, light settings): 45 s on 4 vCPUs (Intel Xeon).", "Together these used 65 vCPU-minutes."]}}